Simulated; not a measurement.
{"formula": "SrAgIn", "space_group": "Imm2", "property": "optical response and colour of a metal", "method": {"name": "r²SCAN", "program": "dft", "known_error": "In our tests on 21 metals, its reflectance near 633 nm missed the measured one by 4 percentage points in the median, but by 19 to 28 in copper, TiN and AuAl₂, and in an earlier test by 38 in VN."}, "notes": ["The spectrum is that of independent particles, without local fields or spin–orbit coupling. The free electrons' damping isn't calculated, but taken as 0.1 eV. The transitions between bands are smeared by 0.1 eV, and their lifetimes, which would smooth peaks and dips, are left out.", "A reflectance is a flat surface's at normal incidence, and the colour is that of its mirror reflection in daylight. They and ε are means over polarisations. The film is free-standing and has that mean ε, and the sunlight is AM1.5G. The sphere is far smaller than the wavelength, and a value for a range is a mean over photon energy. The dip is the lowest clear local minimum from 390 to 750 nm, and its place is only rough.", "r²SCAN puts the filled d bands of Ag too high, so any transitions from them begin too low, in a true metal by some tenths of an eV.", "The lowest plasmon is taken as the first energy at which ε₁ rises through zero with an ε₂ under 2, or under 5 if that zero is sharp. The strongest peak of energy loss can lie far higher. Over 8 eV ε₁ often grazes zero, so the plasmon can be many eV wide, and another zero could have counted. Its energy hasn't been tested against measurement."], "caution": "The crystal's structure or ground state is in some doubt; see the notes after the results.", "values": {"unscreened_plasma_energy_of_free_electrons_eV": 3.46, "least_unscreened_plasma_energy_over_polarisations_eV": 2.53, "polarisation_of_plasmon_and_onset": "along a", "lowest_plasmon_eV": 9.87, "interband_onset_eV": null, "reflectance_percent": {"450 nm": 60, "550 nm": 64, "633 nm": 63, "650 nm": 62}, "permittivity_at_633_nm": {"ε1": -7.3, "ε2": 21}, "dip_in_reflectance": {"wavelength_nm": 670, "reflectance_percent": 61}, "interband_ε2": {"0.5 eV": 30, "0.75 eV": 20, "1 eV": 20, "1.25 eV": 36, "1.5 eV": 30, "2 eV": 20, "3 eV": 6.3, "5 eV": 3.9}, "plasmonic_quality_−ε1/ε2_at_633_nm": 0.35, "colour_CIELAB": {"L*": 84, "a*": 0, "b*": 4, "C*": 4}, "sunlight_absorbed_by_an_opaque_piece_percent": 39, "daylight_through_a_10_nm_film_percent": 28, "width_of_hyperbolic_range_eV": 0.0, "absorption_of_a_small_sphere_in_water_um2_per_um3": {"400 to 700 nm": 25, "700 to 1350 nm": 4.5}, "mean_interband_ε2_from_800_to_2500_nm": 27}, "structure": {"cell": {"a": 4.972, "b": 7.994, "c": 8.321}, "sites": [["Sr", "2a", 0, 0, 0], ["Sr", "2b", 0, 0.5, 0.1022], ["Ag", "4d", 0, 0.1973, 0.3863], ["In", "4d", 0, 0.3119, 0.7153]], "relaxed_in": "r²SCAN", "starting_structure": "a calculated one from the Open Quantum Materials Database"}, "ground_state": {"method": "r²SCAN", "program": "dft", "energy_above_hull_meV_per_atom": 0, "magnetic_order": "none"}, "notes_on_the_results": {"notes": ["The free electrons' plasma energy is 3.46 eV (4.3 along a, 2.5 along b and 3.4 along c). The plasmon is given for light polarised along a, where the crystal conducts best. That polarisation's ε₁ first rises through zero at 1.03 eV, but with an ε₂ of 21 that is too damped to count as a plasmon. The lowest zero that is sharp, or has little loss, is the plasmon at 9.87 eV.", "Up to 8 eV, the mean ε₂ of the transitions between bands has a local peak of 40 at 1.3 eV. For light polarised along a, the ε₂ of the transitions between bands is already over 1 at 0.3 eV, the lowest energy that is looked at, so no onset is given. A clear window, in which it stays under 1 just above the plasmon, is looked for only where the plasmon lies under 5 eV.", "At 633 nm, depending on the polarisation, it reflects 66% along a, 60% along b and 63% along c, a contrast of 6 points.", "The absorption of a small sphere of it in water has no strong, clear peak between 0.5 and 5 eV, but rises to 109 μm² per μm³ by 5 eV. The sphere's plasmon needs ε₁ near −3.5 and a small ε₂.", "From 0.59 eV to 1.02 eV, ε₁ is negative for one polarisation and positive for another, and that is the widest of several such stretches. But to count as hyperbolic it has to be larger in size than ε₂ in both, and no such range is 0.05 eV wide. Within that stretch it comes nearest at 0.75 eV, where ε is −14 + 28i along a, 8.7 + 17i along b and −1.9 + 23i along c.", "The remaining notes are on the crystal's structure and ground state.", "Learned potentials relaxed some other structures of this formula and put them higher, and DFT didn't calculate them, so one may still be lower."]}, "run_times": {"this_property": ["r²SCAN single point with independent-particle optics (6 atoms, 360 k-points, 99 bands, k·p interpolation between the k-points): 90 s on 4 vCPUs (AMD EPYC)."]}}